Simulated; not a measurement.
{"series": "Core levels of the products of the adsorption of compounds of Ta on Mo(110), with half a layer of O in threefold hollows (2×1)", "what_changes": "the ligands", "about": "These values are gathered from the members' own records, and the series may have further members that aren't given here. A pair of members is compared in the methods that have both. The methods disagree on it if two put it in opposite orders, each by more than any stated margin, and it's otherwise too close to tell if one is within that margin. Signs are counted likewise. A percentage is null where the mean size is within the margin. Agreement between methods doesn't show that they're right.", "quantities": [{"quantity": "Ta 4f7/2 binding energy from the Fermi level, in eV", "methods_and_checks": ["Plane-wave PAW DFT in VASP 6.6.1, as the difference of total energies with and without a core hole, corrected on a surface for the hole's periodic images. Each functional takes the same structure, which r²SCAN+rVV10 in our DFT code relaxed, mostly from a learned potential's proposal. Each element's binding energies are tied to one measured line, so the functionals' agreement on their size shows little, and it's their changes between members that test them. The runs have a frozen core, and on our test molecules r²SCAN's 2p shifts of Al, Si, P and S were on average 6 to 7% larger than all-electron PySCF's, by up to 0.6 eV, and some metals' were off by as large a share or more. A small shift whose initial- and final-state parts nearly cancel can be off by a larger one. A member with unlike atoms of an element gives the sort that its note names. Unless the quantity names an element, that atom can be of another element from one member to the next, as the one that binds comes first. Outside metals each face has its own zero, its vacuum level, so a change of binding energy between faces includes that of their potentials, and spectra wouldn't show it as it stands. Members can differ in their site and coverage, and their own records have the known errors."], "members": [{"member": "TaCl5", "note": "4f7/2 of Ta in Cl4Ta, bonded to 4 Cl, and to 2 O of the surface; its sort is unchecked against measurements", "r²SCAN": 25.2, "RPBE": 24.93, "PBEsol": 24.84}, {"member": "Ta(NMe2)5", "note": "4f7/2 of Ta in C8H24N4Ta, bonded to 4 N, and to 2 O of the surface; its sort is unchecked against measurements", "r²SCAN": 25.25, "RPBE": 24.93, "PBEsol": 24.8}], "agreement": {"margin": 0.1, "all methods": {"on_each_member's_sign": {"agree": 2, "disagree": 0}, "on_each_pair's_order": {"agree": 0, "disagree": 0, "too_close_to_tell": 1}}, "RPBE against r²SCAN": {"on_each_member's_sign": {"agree": 2, "disagree": 0}, "on_each_pair's_order": {"agree": 0, "disagree": 0, "too_close_to_tell": 1}, "mean_difference": -0.295, "mean_absolute_difference_as_percent_of_the_mean_size": 1.2, "mean_absolute_difference_in_changes_between_members_as_percent_of_their_mean_size": null}, "PBEsol against r²SCAN": {"on_each_member's_sign": {"agree": 2, "disagree": 0}, "on_each_pair's_order": {"agree": 0, "disagree": 0, "too_close_to_tell": 1}, "mean_difference": -0.405, "mean_absolute_difference_as_percent_of_the_mean_size": 1.6, "mean_absolute_difference_in_changes_between_members_as_percent_of_their_mean_size": null}}}, {"quantity": "shift of the named atom's line from the free molecule's, in eV", "methods_and_checks": ["Plane-wave PAW DFT in VASP 6.6.1, as the difference of total energies with and without a core hole, corrected on a surface for the hole's periodic images. Each functional takes the same structure, which r²SCAN+rVV10 in our DFT code relaxed, mostly from a learned potential's proposal. Each element's binding energies are tied to one measured line, so the functionals' agreement on their size shows little, and it's their changes between members that test them. The runs have a frozen core, and on our test molecules r²SCAN's 2p shifts of Al, Si, P and S were on average 6 to 7% larger than all-electron PySCF's, by up to 0.6 eV, and some metals' were off by as large a share or more. A small shift whose initial- and final-state parts nearly cancel can be off by a larger one. A member with unlike atoms of an element gives the sort that its note names. Unless the quantity names an element, that atom can be of another element from one member to the next, as the one that binds comes first. Outside metals each face has its own zero, its vacuum level, so a change of binding energy between faces includes that of their potentials, and spectra wouldn't show it as it stands. Members can differ in their site and coverage, and their own records have the known errors."], "members": [{"member": "TaCl5", "note": "4f7/2 of Ta in Cl4Ta, bonded to 4 Cl, and to 2 O of the surface; counted from free TaCl5's Ta bonded to 5 Cl; its sort is unchecked against measurements", "r²SCAN": -3.55, "RPBE": -3.47, "PBEsol": -3.25}, {"member": "Ta(NMe2)5", "note": "4f7/2 of Ta in C8H24N4Ta, bonded to 4 N, and to 2 O of the surface; counted from free Ta(NMe2)5's Ta bonded to 5 N; its sort is unchecked against measurements", "r²SCAN": 0.97, "RPBE": 0.83, "PBEsol": 1.06}], "agreement": {"margin": 0.1, "all methods": {"on_each_member's_sign": {"agree": 2, "disagree": 0}, "on_each_pair's_order": {"agree": 1, "disagree": 0}}, "RPBE against r²SCAN": {"on_each_member's_sign": {"agree": 2, "disagree": 0}, "on_each_pair's_order": {"agree": 1, "disagree": 0}, "mean_difference": -0.03, "mean_absolute_difference_as_percent_of_the_mean_size": 4.9, "mean_absolute_difference_in_changes_between_members_as_percent_of_their_mean_size": 4.9}, "PBEsol against r²SCAN": {"on_each_member's_sign": {"agree": 2, "disagree": 0}, "on_each_pair's_order": {"agree": 1, "disagree": 0}, "mean_difference": 0.195, "mean_absolute_difference_as_percent_of_the_mean_size": 8.6, "mean_absolute_difference_in_changes_between_members_as_percent_of_their_mean_size": 4.6}}}, {"quantity": "shift from the substrate's own line, of a surface atom that the species has changed, in eV", "methods_and_checks": ["Plane-wave PAW DFT in VASP 6.6.1, as the difference of total energies with and without a core hole, corrected on a surface for the hole's periodic images. Each functional takes the same structure, which r²SCAN+rVV10 in our DFT code relaxed, mostly from a learned potential's proposal. Each element's binding energies are tied to one measured line, so the functionals' agreement on their size shows little, and it's their changes between members that test them. The runs have a frozen core, and on our test molecules r²SCAN's 2p shifts of Al, Si, P and S were on average 6 to 7% larger than all-electron PySCF's, by up to 0.6 eV, and some metals' were off by as large a share or more. A small shift whose initial- and final-state parts nearly cancel can be off by a larger one. A member with unlike atoms of an element gives the sort that its note names. Unless the quantity names an element, that atom can be of another element from one member to the next, as the one that binds comes first. Outside metals each face has its own zero, its vacuum level, so a change of binding energy between faces includes that of their potentials, and spectra wouldn't show it as it stands. Members can differ in their site and coverage, and their own records have the known errors."], "members": [{"member": "TaCl5", "note": "3d5/2 of surface Mo bonded to O and 10 Mo, and to Cl of the species; its sort is unchecked against measurements", "r²SCAN": 0.19, "RPBE": 0.15, "PBEsol": 0.15}, {"member": "Ta(NMe2)5", "note": "3d5/2 of surface Mo bonded to 2 O and 10 Mo, and to N of the species; its sort is unchecked against measurements", "r²SCAN": 0.42, "RPBE": 0.38, "PBEsol": 0.37}], "agreement": {"margin": 0.1, "all methods": {"on_each_member's_sign": {"agree": 2, "disagree": 0}, "on_each_pair's_order": {"agree": 1, "disagree": 0}}, "RPBE against r²SCAN": {"on_each_member's_sign": {"agree": 2, "disagree": 0}, "on_each_pair's_order": {"agree": 1, "disagree": 0}, "mean_difference": -0.04, "mean_absolute_difference_as_percent_of_the_mean_size": 13.1, "mean_absolute_difference_in_changes_between_members_as_percent_of_their_mean_size": 0.0}, "PBEsol against r²SCAN": {"on_each_member's_sign": {"agree": 2, "disagree": 0}, "on_each_pair's_order": {"agree": 1, "disagree": 0}, "mean_difference": -0.045, "mean_absolute_difference_as_percent_of_the_mean_size": 14.8, "mean_absolute_difference_in_changes_between_members_as_percent_of_their_mean_size": 4.3}}}]}